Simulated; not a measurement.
{"formula": "Mn2FeCoP2", "space_group": "Pmc2_1", "property": "electric field gradients and quadrupole couplings", "method": {"name": "r²SCAN", "program": "dft", "known_error": "In our tests on 74 crystals, none a known magnet or with a U, 83 quadrupole couplings lay typically 10% from the measured ones, but small ones can be far off, and in four salts with nearly degenerate d orbitals Fe's Mössbauer splittings were mostly 1.6 to 3 times too large."}, "notes": ["The gradients are for atoms at rest. Vzz is the tensor's principal value of largest size. A coupling is the size of eQVzz/h, for the isotope's tabulated quadrupole moment Q (Stone, IAEA, INDC(NDS)-0833, 2021). A site's number counts its element's sites in the structure's order.", "The gradients are those of the magnetic state, whose order, uneven filling of the orbitals or slight distortion can give a site a gradient or an asymmetry that the structure's symmetry forbids. Where it makes a site's atoms differ, the largest is given. An NQR line leaves out the hyperfine field of that order, which would split it.", "The remaining notes are on the crystal's structure and ground state.", "r²SCAN puts the magnetic metals Cr, Fe and Co too low in energy beside many of their compounds, so one that has been made can seem unstable, most of all where that element is among its competing phases.", "A non-collinear magnetic order, of which none was calculated, may be lower.", "r²SCAN can give a metal moments that are too large, or that the real one lacks, and can choose the wrong order.", "r²SCAN's large moments on Mn made several metals' volumes over 5% too large in our tests."], "caution": "Some of these results are doubtful; see the notes after them.", "values": {"sites": {"Mn1": {"Vzz_1e21_V_per_m2": 1.85, "asymmetry": 0.84, "isotope": "55Mn", "quadrupole_coupling_size_MHz": 14.7, "highest_NQR_line_MHz": 4.0}, "Mn2": {"Vzz_1e21_V_per_m2": -1.58, "asymmetry": 0.54, "isotope": "55Mn", "quadrupole_coupling_size_MHz": 12.6, "highest_NQR_line_MHz": 3.59}, "Fe": {"Vzz_1e21_V_per_m2": -1.85, "asymmetry": 0.34}, "Co": {"Vzz_1e21_V_per_m2": 2.03, "asymmetry": 0.01, "Vzz_axis": "towards a neighbouring P", "isotope": "59Co", "quadrupole_coupling_size_MHz": 20.6, "highest_NQR_line_MHz": 4.41}, "P1": {"Vzz_1e21_V_per_m2": 1.62, "asymmetry": 0.91}, "P2": {"Vzz_1e21_V_per_m2": 2.09, "asymmetry": 0.76}}}, "structure": {"cell": {"a": 3.569, "b": 6.603, "c": 5.949}, "sites": [["Mn", "2a", 0, 0.0764, 0], ["Mn", "2b", 0.5, 0.4229, 0.0352], ["Fe", "2a", 0, 0.3142, 0.3677], ["Co", "2b", 0.5, 0.1838, 0.6638], ["P", "2a", 0, 0.3719, 0.7387], ["P", "2b", 0.5, 0.1242, 0.2973]], "relaxed_in": "r²SCAN", "starting_structure": "a calculated one from the Materials Project"}, "ground_state": {"method": "r²SCAN", "program": "dft", "energy_above_hull_meV_per_atom": 12, "magnetic_order": "antiferromagnetic"}, "notes_on_the_results": {"notes": ["Among the atoms of Co, Vzz lies along 2 different directions.", "By Löwdin's projections, Co's d orbitals hold 8.07 electrons, and dxy + dx²−y² − (dxz + dyz)/2 − dz² is +0.06, with z along the axis of Vzz. These counts move charge from anions to cations, so they compare only between sites with like neighbours, and to about 0.03 electron. A positive imbalance makes Vzz more positive, but uneven p orbitals, which aren't counted, often outweigh it.", "At Mn1, Mn2, Fe, P1 and P2, a coarser mesh of k-points may change the gradient by up to a quarter, or by 0.04 × 10²¹ V/m² where it is small.", "Where the asymmetry is near 1, Vzz's sign and axis say little.", "The remaining notes are on the crystal's structure and ground state.", "Against the structure on which the magnetic orders were first compared, the lowest one's relaxation strains the crystal by up to 1.7% and shifts atoms by up to 0.05 Å."]}, "run_times": {"this_property": ["r²SCAN single point with electric field gradients, 2 runs (24 atoms, spin-polarised): 88 s (324 k-points) and 3.0 min (648 k-points) on 16 vCPUs (AMD EPYC).", "r²SCAN single point (24 atoms, 330 k-points, spin-polarised): 1.8 min on 16 vCPUs (AMD EPYC).", "Together these used 1.7 vCPU-hours."]}}